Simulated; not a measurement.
{"formula": "Hf2Co7", "space_group": "Fmmm", "property": "magnetic moments under pressure", "method": {"name": "r²SCAN, from cells of slightly less and more volume with the shape and atoms relaxed, at 0 K", "program": "dft", "known_error": "In our tests of r²SCAN on three strongly magnetic metals, the net moment's fall with pressure was within 12% of the measured one in two of them, but three times too small in YFe₂, and in 29 crystals whose d ln m/d ln V was 1 or more, another meta-GGA found no magnetic order in half, and typically differed by a factor of two in the rest."}, "notes": ["The values leave out spin–orbit coupling.", "The remaining notes are on the crystal's structure and ground state.", "r²SCAN puts the magnetic metals Cr, Fe and Co too low in energy beside many of their compounds, so one that has been made can seem unstable, most of all where that element is among its competing phases.", "r²SCAN can give a metal moments that are too large, or that the real one lacks, and can choose the wrong order."], "caution": "Some of these results are doubtful; see the notes after them.", "structure": {"cell": {"a": 4.545, "b": 8.482, "c": 12.003}, "sites": [["Hf", "8i", 0, 0, 0.3631], ["Co", "4a", 0, 0, 0], ["Co", "8e", 0.25, 0.25, 0], ["Co", "16m", 0, 0.1666, 0.1729]], "relaxed_in": "r²SCAN", "starting_structure": "a calculated one from the Materials Project"}, "values": {"log_moment_slope_with_log_volume": 0.95, "hydrostatic_bulk_modulus_GPa": 178}, "ground_state": {"method": "r²SCAN", "program": "dft", "energy_above_hull_meV_per_atom": 23, "magnetic_order": "ferromagnetic"}, "notes_on_the_results": {"notes": ["With 2% less and more volume (steps of 0.02 in ln V), and the shape and atoms relaxed, in the same magnetic order, the pressure changes by +3.71 and −3.41 GPa, which is a bulk modulus of 178 GPa. Each 1% of volume changes a by 0.38%, b by 0.31% and c by 0.31%.", "The integral of the spin density's size, which is 1.52 μB per atom, changes by −1.96% when squeezed and by +1.84% when stretched, so d ln m/d ln V is 0.95. The net moment changes by −0.164 and +0.145 μB per formula unit.", "Its elastic constants didn't settle whether the structure is mechanically stable, and these results are for it with its symmetry kept.", "The remaining notes are on the crystal's structure and ground state.", "The crystal's relaxation began in space group C2/m with 18 atoms in the primitive cell, and ended within 0.03 Å of the higher symmetry of space group Fmmm."]}, "run_times": {"this_property": ["r²SCAN relaxation in a fixed cell, 9 runs (18 atoms, 384 k-points, spin-polarised): from 2.3 min (4 steps) to 3.2 min (5 steps) on 16 vCPUs (AMD EPYC), summing to 24 min."]}}